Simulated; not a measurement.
{"formula": "Cs3Bi2Br9", "space_group": "P-3m1", "property": "a U for most anions' p and metals' d shells, and the gap", "method": {"name": "ACBN0, starting from the crystal as relaxed in r²SCAN+rVV10", "program": "Octopus 16.4; Quantum ESPRESSO 7.5", "run_in": "PBEsol+U by ACBN0", "as_run": ["Octopus calculated a U, less its J, for each shell below, from its own orbitals and occupations by ACBN0, self-consistently in PBEsol, without spin or spin–orbit coupling and with no atom moved."], "by_quantity": ["band gap: PBEsol with ACBN0's U's"], "in_general": "ACBN0 gives most anions' p shells and most metals' filled or filling d shells a U, from their Hartree–Fock energy, self-consistently in PBEsol without spin–orbit coupling. Its orbitals aren't orthogonalised, which can change gaps by 1 eV. A magnet starts from its ground state's order, and its orbitals' states aren't searched. On 67 crystals, four magnetic, our tests missed measured gaps by 0.5 eV on average, and by up to 2.4. Octopus calculates the U's and the bands, and Quantum ESPRESSO checks the gap with the same U's. Our own scripts read the gaps from them."}, "notes": ["Octopus calculated a U, less its J, for each shell below, from its own orbitals and occupations by ACBN0, self-consistently in PBEsol, without spin or spin–orbit coupling and with no atom moved.", "The band edges were sought on the k-mesh, and at the ground state's own edges and nearest valleys."], "values": {"band_gap_by_ACBN0_in_eV": 3.25, "mean_U_of_the_most_electronegative_anion's_p_shell_by_ACBN0_in_eV": 5.0}, "structure": {"cell": {"a": 7.896, "c": 9.798}, "sites": [["Cs", "1a", 0, 0, 0], ["Cs", "2d", "1/3", "2/3", 0.336], ["Bi", "2d", "1/3", "2/3", 0.8068], ["Br", "3e", 0.5, 0, 0], ["Br", "6i", 0.1638, 0.8362, 0.6593]], "relaxed_in": "r²SCAN+rVV10", "starting_structure": "a measured one from the Crystallography Open Database"}, "notes_on_the_results": {"notes": ["Hubbard U: Bi 5d 15.59, Br1 4p 5.01 and Br2 4p 4.95 eV. No other shell gets one. A state counts towards a U by its share on that shell, so the U is smaller, often by half, where the shell's band mixes with another.", "Band gap: those U's give 3.25 eV (Quantum ESPRESSO, which checks it, gives 3.24 eV). It is indirect, and the least direct one is 3.29 eV. In plain PBEsol, on the same structure, the gap is 2.36 eV."]}, "run_times": {"this_calculation": ["Octopus, PBEsol ACBN0 self-consistent DFT+U ground state with a second run without U (14 atoms, 2×2×2 k-mesh, 48×48×58 real-space grid): 36 min on 16 vCPUs (AMD EPYC)."]}}